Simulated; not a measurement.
{"formula": "La2BC2", "space_group": "I4/mmm", "property": "electric field gradients and quadrupole couplings", "method": {"name": "r²SCAN", "program": "dft", "known_error": "In our tests on 74 crystals, 83 quadrupole couplings of various elements lay typically 10% from the measured ones, and within 25% four times in five, though small ones can be far off."}, "notes": ["The gradients are for atoms at rest. Vzz is the tensor's principal value of largest size. A coupling is the size of eQVzz/h, for the isotope's tabulated quadrupole moment Q (Stone, IAEA, INDC(NDS)-0833, 2021)."], "caution": "Some of these results are doubtful; see the notes after them.", "structure": {"cell": {"a": 3.939, "c": 11.199}, "sites": [["La", "4e", 0, 0, 0.3558], ["B", "2a", 0, 0, 0], ["C", "4e", 0, 0, 0.1324]], "relaxed_in": "r²SCAN", "starting_structure": "a calculated one from the Alexandria database"}, "values": {"sites": {"La": {"Vzz_1e21_V_per_m2": 24.1, "asymmetry": 0.0, "isotope": "139La", "quadrupole_coupling_size_MHz": 120, "highest_NQR_line_MHz": 25.7}, "B": {"Vzz_1e21_V_per_m2": -3.08, "asymmetry": 0.0, "Vzz_axis": "along c (towards a neighbouring C)", "isotope": "11B", "quadrupole_coupling_size_MHz": 3.02, "highest_NQR_line_MHz": 1.51}, "C": {"Vzz_1e21_V_per_m2": -1.56, "asymmetry": 0.0}}}, "ground_state": {"method": "r²SCAN", "program": "dft", "energy_above_hull_meV_per_atom": 0, "magnetic_order": "none"}, "notes_on_the_results": {"notes": ["By Löwdin's projections, B's p orbital along the axis of Vzz holds 0.93 electrons, and the two across it 0.72 each on average. These counts move charge from anions to cations, so they compare only between sites with like neighbours, and to about 0.03 electron. In our tests such counts followed large changes of a gradient, but not always those of about 10%.", "At La and C, a coarser mesh of k-points may change the gradient by up to a quarter, or by 0.04 × 10²¹ V/m² where it is small."]}, "run_times": {"this_property": ["r²SCAN single point with electric field gradients, 2 runs (5 atoms): 13 s (2,048 k-points) and 20 s (4,608 k-points) on 4 vCPUs (AMD EPYC).", "r²SCAN single point (5 atoms, 972 k-points): 9 s on 4 vCPUs (AMD EPYC).", "Together these used 2.8 vCPU-minutes."]}}